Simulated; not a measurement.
{"formula": "VIrGe", "space_group": "F-43m", "property": "surface energy and band edges", "of": {"face": "(3 1 1)", "terminations": ["Ir, with Ge at 0.44 Å beneath it as cut", "V, with Ge at 0.87 Å beneath it as cut"]}, "method": {"name": "r²SCAN on a slab, with HSE06 for the band edges that are marked so", "program": "dft", "known_error": "In our tests on ten faces, ionisation energies were on average 0.4 eV off in HSE06 and 0.8 in r²SCAN, and up to 1.1 and 1.7 too low (MgO), and seven faces' affinities 0.3 and 0.4 eV off on average, and up to 0.9 and 1.2; the surface energy is untested."}, "notes": ["The band edges given are the crystal's own.", "The surface stress is rough: in our test on one face of a metal, it went from 0.8 to 1.9 N/m with the mesh and the thickness.", "The cut breaks 17.9 V–Ge (2.90 Å), 10.8 Ir–Ge (2.51 Å) and 10.8 V–Ir (2.51 Å) bonds per nm², for the two new faces together.", "The slab's two sides differ, so its energy and stress are their means, and any pair of numbers is in the order of the terminations.", "The slab is bare and stoichiometric. A learned potential (PET-OMat) chose its cut and starting positions, from which r²SCAN relaxed it, with its middle held. A reconstruction may have been missed.", "The values leave out spin–orbit coupling.", "The remaining notes are on the crystal's structure and ground state.", "In an intermetallic compound, boride, carbide or silicide of a transition metal, the gap in r²SCAN can be too wide as well as too narrow."], "caution": "Some of these results are doubtful; see the notes after them.", "structure": {"cell": {"a": 5.797}, "sites": [["V", "4a", 0, 0, 0], ["Ir", "4c", 0.25, 0.25, 0.25], ["Ge", "4b", 0.5, 0.5, 0.5]], "relaxed_in": "r²SCAN", "starting_structure": "a calculated one from the Alexandria database", "slab": {"atoms": 36, "thickness_A": 21.0, "surface_cell": {"a": 4.1, "b": 7.1, "gamma": 106.8}}}, "values": {"mean_surface_energy_J_per_m2": 2.61, "ionisation_energy_eV": [4.84, 4.7], "electron_affinity_eV": [4.29, 4.16], "ionisation_energy_hse06_eV": [5.09, 5.07], "electron_affinity_hse06_eV": [3.83, 3.82], "work_function_eV": [4.35, 4.22], "mean_tensile_surface_stress_averaged_over_directions_N_per_m": 1.5, "outer_atoms_move_out_from_slab_middle_A": [{"Ir": -0.18}, {"V": -0.64}]}, "ground_state": {"method": "r²SCAN", "program": "dft", "energy_above_hull_meV_per_atom": 0, "magnetic_order": "none"}, "notes_on_the_results": {"notes": ["The slab has no gap, because its faces have states of their own or charge passes between them. Moments or a larger reconstruction could open a gap and lower the energy.", "The band edges in HSE06 rest on its gap for the crystal, of 1.26 eV. In our tests on eight semiconductors of Ru or Ir, HSE06's gaps were 0.3 eV wider than measured on average, and r²SCAN's were the nearer in six.", "HSE06 was run on a mesh that is coarse for a slab with no gap, so its band edges are less sure.", "Another cut of this face gives 2.63 J/m², as the mean of its two sides."]}, "run_times": {"this_property": ["The learned potential PET-OMat, first guess at the structure, which DFT may not use (3 atoms): 7 s on 4 vCPUs (AMD EPYC).", "The learned potential PET-OMat, screening and relaxations of candidate slabs, 4 runs (at most 128 atoms): from 27 s (1 face) to 2.4 min (7 faces) on 16 vCPUs, summing to 4.3 min.", "r²SCAN single point, 15 runs: from 8 s (3 atoms, 539 k-points) to 73 s (3 atoms, 4,480 k-points) on 4 vCPUs, summing to 8.7 min.", "r²SCAN single point, 18 runs: from 18 s (15 atoms, 196 k-points, cell with vacuum) to 5.0 min (72 atoms, 56 k-points, cell with vacuum) on 16 vCPUs, summing to 26 min.", "r²SCAN relaxation in a fixed cell, 15 runs (cell with vacuum): from 13 s (15 atoms, 36 k-points, 5 steps) to 11 min (72 atoms, 30 k-points, 6 steps) on 16 vCPUs, summing to 25 min.", "HSE06 single point with band energies (3 atoms, 7×7×7 k-mesh, bands at 8 k-points): 11 s on 16 vCPUs (AMD EPYC).", "r²SCAN single point with band energies (3 atoms, 7×7×7 k-mesh, bands at 1 k-point): 4 s on 4 vCPUs (AMD EPYC).", "HSE06 single point, 5 runs (cell with vacuum): from 67 s (15 atoms, 25 k-points) to 9.5 min (54 atoms, 9 k-points) on 16 vCPUs, summing to 18 min.", "Together these used 20 vCPU-hours.", "These runs were for 6 cuts of its faces together."]}}